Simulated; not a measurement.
{"formula": "Ba2AlNpTe5", "space_group": "Cmc2_1", "property": "Bader charges", "method": {"name": "r²SCAN+rVV10, with Bader's analysis of the density", "program": "our DFT code", "known_error": "In our tests on over 100 crystals, our DFT code's and VASP's mean charges of an element differed by 0.01 e in the median, and by about 0.3 e at most, in perchlorates, where our DFT code's match a calculation with all the electrons."}, "notes": ["Sites are numbered by element in the order of the structure's list, and are given only where an element's atoms differ by 0.05 e or more.", "A Bader charge is not an oxidation state: in a salt it's usually smaller, and in an alloy it also counts how the atoms share the space.", "Our own script averages the atoms' charges, and gives any maximum of the density on a bond between two like atoms of a non-metal or metalloid to those atoms.", "The values leave out spin–orbit coupling.", "The remaining notes are on the crystal's structure and ground state.", "A partly filled 5f shell has several states in r²SCAN, and a calculation can end in one that is up to 0.1 eV per atom above the lowest, with another gap and another ranking of the magnetic orders.", "The ground state's moments on neptunium are the spins alone, without the orbital moments that spin–orbit coupling brings. The real moments on neptunium, and their order, may be quite different, or they may vanish.", "The ground state's band edges weren't searched for again with spin–orbit coupling, so its gap with that may be too wide. The ground state's two gaps alone don't show whether spin–orbit coupling has inverted the bands.", "With moments on an open 5f shell, the gap in r²SCAN+rVV10 was typically one to two thirds of HSE06's in our tests, both without spin–orbit coupling, which may narrow them.", "With spin–orbit coupling a gap in r²SCAN+rVV10 is usually too narrow, unless the bands are inverted, so it needn't be nearer the real one than the gap without.", "r²SCAN+rVV10 can choose the wrong magnetic order, or give one to a crystal that really has none."], "caution": "The crystal's structure or ground state is in some doubt; see the notes after the results.", "values": {"mean_charges_e": {"Ba": 1.41, "Al": 1.92, "Np": 1.65, "Te": -1.28}, "charges_of_unlike_sites_e": {"Te1": -1.29, "Te2": -1.21, "Te3": -1.31, "Te4": -1.26, "Te5": -1.34}, "mean_basin_volumes_Å3": {"Ba": 28.5, "Al": 9.1, "Np": 23.9, "Te": 47.1}}, "structure": {"cell": {"a": 4.519, "b": 20.196, "c": 14.265}, "sites": [["Ba", "4a", 0, 0.1203, 0], ["Ba", "4a", 0, 0.1239, 0.3558], ["Al", "4a", 0, 0.4408, 0.2641], ["Np", "4a", 0, 0.2013, 0.6605], ["Te", "4a", 0, 0.0385, 0.6608], ["Te", "4a", 0, 0.2983, 0.0113], ["Te", "4a", 0, 0.3143, 0.3191], ["Te", "4a", 0, 0.3527, 0.677], ["Te", "4a", 0, 0.5018, 0.4222]], "relaxed_in": "r²SCAN+rVV10", "starting_structure": "a calculated one from the Alexandria database"}, "ground_state": {"method": "r²SCAN+rVV10", "program": "our DFT code", "energy_above_hull_meV_per_atom": 0, "magnetic_order": "antiferromagnetic", "kind_of_order_is_decided_in_this_method": false}, "notes_on_the_results": {"notes": ["The remaining notes are on the crystal's structure and ground state.", "Its orders lie further apart than couplings of spins could put them, mostly by their fillings of the 5f orbitals, so the order is in doubt."]}, "run_times": {"this_property": ["Our DFT code, r²SCAN+rVV10 single point with Bader charges (36 atoms, 36 k-points, spin-polarised): 24 min on 32 vCPUs (Intel Xeon)."]}}